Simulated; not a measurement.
{"formula": "Mg2Sb", "space_group": "I4/mmm", "property": "relaxed structure and formation energy", "method": {"name": "r²SCAN", "program": "dft", "known_error": "On compounds other than oxides and halides in our tests, it missed measured formation enthalpies by 0.06 eV per atom and volumes by 1.6% on average. Its competing phases and elements may have used any of our builds. Put on one zero, their energies agreed within 0.13 meV per atom in nine of ten, but about one magnetic run in fifty ended in another state."}, "notes": ["A learned potential took the relaxation's first steps, and DFT finished it. No distortion of lower symmetry was looked for, except any that an order of spins or orbitals brings, so the crystal may be unstable against one.", "The values with spin–orbit coupling rest on a further run, with no atom moved. All the others leave it out.", "The hull is built from a list of measured and predicted phases of these elements, in the same method. Most of those were relaxed by a learned potential and then loosely by DFT, which in a few left the potential's cell as it was.", "The states at the Fermi level are averaged over about 0.1 eV.", "A label such as Mg1 counts that element's sites, in the structure's order.", "The formation energy is relative to hcp Mg and rhombohedral Sb."], "structure": {"cell": {"a": 4.356, "c": 14.787}, "sites": [["Mg", "4c", 0, 0.5, 0], ["Mg", "4e", 0, 0, 0.163], ["Sb", "4e", 0, 0, 0.3591]], "relaxed_in": "r²SCAN", "before_relaxation": {"source": "a guess, made by putting other elements into another crystal's structure, and relaxing or resizing it with learned potentials", "space_group": "I4/mmm", "cell": {"a": 4.324, "c": 14.831}, "sites": [["Mg", "4c", 0, 0.5, 0], ["Mg", "4e", 0, 0, 0.1657], ["Sb", "4e", 0, 0, 0.3604]]}}, "values": {"formation_energy_eV_per_atom": -0.356, "energy_above_hull_meV_per_atom": 75, "cohesive_energy_eV_per_atom": 2.35, "band_gap_eV": 0.0, "states_at_fermi_level_per_eV_per_atom": 0.2, "unenhanced_sommerfeld_coefficient_mJ_per_K2_per_mol_of_atoms": 0.47, "density_g_per_cm3": 4.03, "volume_Å3_per_atom": 23.38, "magnetic_order": "none", "formation_energy_with_spin_orbit_eV_per_atom": -0.356, "band_gap_with_spin_orbit_eV": 0.0, "states_at_fermi_level_with_spin_orbit_per_eV_per_atom": 0.2, "dimensions_of_bonding": 3, "is_polar": false, "nearest_neighbours_Å": {"Mg–Sb": 2.9}, "neighbours": {"Mg1": "4 Sb at 3.01 Å and 8 Mg (4 at 3.08 and 4 at 3.25 Å)", "Mg2": "5 Sb (1 at 2.90 and 4 at 3.10 Å) and 4 Mg at 3.25 Å", "Sb": "9 Mg (1 at 2.90, 4 at 3.01 and 4 at 3.10 Å)"}, "lowest_mixture_of_other_formulas": [{"formula": "Mg3Sb2", "space_group": "Ia-3", "share_of_atoms": 0.833, "formation_energy_eV_per_atom": -0.517, "structure_is_from": "the Materials Project"}, {"formula": "Mg", "share_of_atoms": 0.167}], "energy_above_that_mixture_meV_per_atom": 75}, "notes_on_the_results": {"notes": ["The Mg₃Sb₂ in the mixture lies 21 meV per atom below its usual form, which is in space group P-3m1 (COD 1539534).", "Learned potentials relaxed some other structures of this formula and put them higher, and DFT didn't calculate them. The nearest are in space groups Immm and C2/m, and are estimated to lie about 125 and 150 meV per atom higher.", "The relaxed crystal is itself among the listed phases, one built by analogy.", "No moments survive from a start with parallel spins.", "Its electrons could fill whole bands, but these overlap the next by at least 1.26 eV."]}, "run_times": {"relaxation_and_ground_state": ["The learned potential PET-MAD, first guess at the structure, which DFT may not use (6 atoms): 8 s on 4 vCPUs (Intel Xeon).", "r²SCAN single point, 4 runs (6 atoms): from 5 s (243 k-points, light settings) to 13 s (800 k-points) on 4 vCPUs (AMD EPYC), summing to 35 s.", "r²SCAN relaxation (6 atoms, 288 k-points, 4 steps): 9 s on 4 vCPUs (AMD EPYC).", "r²SCAN single point with band energies (6 atoms, 400 k-points, bands at 172 k-points): 19 s on 4 vCPUs (AMD EPYC).", "r²SCAN single point with density of states (6 atoms, 147 k-points, 1,176-point k-mesh for the density of states): 6 s on 4 vCPUs (AMD EPYC).", "r²SCAN+SOC single point with density of states (6 atoms, 147 k-points, 1,176-point k-mesh for the density of states): 10 s on 16 vCPUs (AMD EPYC).", "Together these used 7.8 vCPU-minutes."]}}